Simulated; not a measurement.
{"formula": "AgMnO4", "space_group": "P2_1/c", "property": "point defect", "of": {"defect": "Pr on Ag's site"}, "method": {"name": "r²SCAN supercell at one k-point, searched from several starting structures in PBEsol, corrected for its size, and set against HSE06's band edges, with the 4f electrons of Pr held in the core, as many as Pr³⁺ has", "program": "VASP 6.6.1, with our DFT code for the band edges and the permittivity, and pydefect 0.10.1 for the correction", "known_error": "This sort of defect wasn't checked systematically, but donors' levels deeper than 0.1 eV were 0.4 eV from measured ones on average, and anion vacancies' 0.6 eV; any level at which the 4f shell of Pr gains or loses an electron is missing, and so is any charge that needs one; formation energies were 0.5 eV off for Schottky and Frenkel pairs, nearly all in halides, and a like calculation of neutral oxygen vacancies was 0.8 eV off."}, "notes": ["Charges from +2 to 0 were calculated, in a supercell of 96 atoms whose images lie 11.1 Å apart. There, at one mean-value k-point, away from Γ, VASP relaxed eleven defect structures with PBEsol, and then, with r²SCAN, the best at each charge that the defect held. A relaxation stops, often at its first step in the second functional, once it is predicted to gain under 4 meV more in the first or 8 meV in the second, and that gain is counted. One that runs out of steps may have up to 50 meV left. The size correction (after Kumagai and Oba) uses a static permittivity of 9.5 to 12.7 by axis.", "Each charge's spin was chosen at a k-point that splits degenerate levels, and in PBEsol unless another came close there, so a higher one may be the true one. Only the nearest neighbours are listed, so longer bonds may be left out.", "The remaining notes are on the crystal's structure and ground state.", "r²SCAN puts Cu's and Ag's filled d levels too high, so such a compound's gap is typically 0.8 to 1.5 eV too narrow, and can close."], "caution": "Some of these results are doubtful; see the notes after them.", "structure": {"cell": {"a": 5.568, "b": 8.269, "c": 8.687, "beta": 126.11}, "sites": [["Ag", "4e", 0.0986, 0.0395, 0.343], ["Mn", "4e", 0.3915, 0.6884, 0.6532], ["O", "4e", 0.1973, 0.646, 0.0892], ["O", "4e", 0.23, 0.5612, 0.4826], ["O", "4e", 0.2818, 0.2264, 0.788], ["O", "4e", 0.4212, 0.6152, 0.8369]], "relaxed_in": "r²SCAN", "starting_structure": "a measured one from the Crystallography Open Database"}, "values": {"host_band_gap_eV": 1.44, "stable_charges": null, "transition_levels": [{"charges": "+2/+1", "above_valence_band_eV": null, "below_conduction_band_eV": null}, {"charges": "+1/0", "above_valence_band_eV": null, "below_conduction_band_eV": null}], "formation_energy_with_fermi_level_at_valence_band_top_eV": {"+2": -0.92, "+1": null, "0": 1.19}, "formation_energy_with_fermi_level_in_mid_gap_eV": null, "growth_for_these_energies": {"chemical_potentials_from_elements_at_0_K_eV": {"Pr": -9.48, "Ag": -0.33}, "in_equilibrium_with": ["the phases into which the crystal would decompose, in its place", "solid MnO₂ from the Materials Project", "solid Ag₄Mn₃O₈ from the Materials Project", "solid PrAg₂O₄ (structure by analogy)"]}, "unpaired_electrons_outside_4f_shells": {"+2": 0, "+1": 1, "0": 2}}, "ground_state": {"method": "r²SCAN", "program": "our DFT code", "energy_above_hull_meV_per_atom": 75, "magnetic_order": "none"}, "notes_on_the_results": {"notes": ["Aligned by the mean electrostatic potential, HSE06's valence-band top lies 0.52 eV below r²SCAN's, and its conduction-band bottom 0.21 eV above r²SCAN's, whose gap is 0.71 eV with the supercell's settings. Unless it is said below, a deep level stays put while those edges move, so its depth changes by that edge's shift.", "The charges' crossing (+2/0) lies 1.06 eV above the valence-band top. At a charge of 0 the electron has a wide orbital made of the band's own states, so that electron's energy is counted from the conduction-band bottom, and moves with it from r²SCAN to HSE06.", "At a charge of +2, it has 7 O at 2.37 to 2.53 Å, where Ag had 6 O at 2.23 to 2.55 Å. At a charge of 0, with two unpaired electrons and 58% of the atoms' spin on six Mn, it has 7 O at 2.37 to 2.49 Å, where Ag had 6 O at 2.23 to 2.55 Å. At a charge of +1 the defect has the localised electron. 45% of its orbital is on one Mn, with 8% on one O nearby. The Mn's 4 bonds to O, of 1.60 to 1.66 Å, lengthen by 0.02 Å.", "By these energies the crystal can't form from O₂ at 1000 K and 1 bar (−1.10 eV for O), so, of the growths that its competing phases allow, the one that needs the least of that gas is taken, whether or not it is the best. The competing phases have Pr only as trivalent, so a real phase with another valence could raise the defect's least cost. These energies put the crystal 68 meV per atom above its competing phases of other formulas, so it is taken as level with them, which narrows the chemical potentials' range or fixes them.", "The following capture's numbers are only for information, and aren't settled, since the energy of one of its two charges isn't. At a charge of +1 the defect can capture a hole from the valence-band top, which frees 0.79 eV. The atoms then move, by 1.7 amu^½ Å in mass-weighted distance, and give 0.09 eV to phonons, so the emission peaks at 0.70 eV. Of that relaxation, 0.04 eV is the correction for the cell's size, mostly for the ions' polarisation beyond it. The motion and its forces are only those within the cell. They relax too little within the cell for the phonons' energy to be told from noise, but by a classical estimate the band is 0.16 eV wide at half its height at 300 K. As it came, that energy is 76 meV, for a Huang–Rhys factor of 1.2, which is only for information. The two states' parabolas cross 1.3 eV up, which is the classical barrier to capture without light. Any error in HSE06's gap passes into these energies.", "The 4f electrons of Pr are held in the core, so any band edge, level or trapping that they would bring is left out. No run was made at a negative charge, since the search stops where PBEsol shows no level of the defect's own for more electrons, so such a state isn't ruled out.", "At a charge of +1 the electron is loosely trapped. In our tests such ones came out up to 1.1 eV deeper than in HSE06, so that charge's energy and levels aren't settled. That charge may be the lowest in mid-gap, so the energy there isn't settled.", "These numbers aren't settled, and are only for information. The charges that came out stable are +2, +1 and 0. With the Fermi level at the valence-band top, the formation energy came out at −0.12 eV at a charge of +1. A localised carrier's energy is from an orbital of the distorted cell without it, and moves with its band edge from r²SCAN to HSE06. Counted from the valence-band top, the runs put the level (+2/+1) at 0.80 eV and the level (+1/0) at 1.32 eV. In mid-gap the formation energy came out at 0.52 eV.", "With the Fermi level less than 0.46 eV above the valence-band top its energy is below zero, so it would form until it had pushed the Fermi level back. No growth is in equilibrium with so unstable a crystal. Its own atoms' chemical potentials are on average 0.07 eV higher than those that are used, and one element's may be many times that, which would shift the formation energies, but not the levels.", "Another form of this crystal is 5 meV per atom lower, so this one may be unstable to a distortion that this supercell can't hold."]}, "run_times": {"this_property": ["Our DFT code, r²SCAN single point (24 atoms, 36 k-points): 14 s on 4 vCPUs (Intel Xeon 6975P-C).", "Our DFT code, HSE06 single point with band energies (24 atoms, 54 k-points, bands at 2 k-points): 3.3 min on 16 vCPUs (AMD EPYC).", "Our DFT code, r²SCAN single point with band energies (24 atoms, 60 k-points, bands at 4 k-points): 20 s on 16 vCPUs (Intel Xeon).", "Our DFT code, r²SCAN DFPT Γ-point phonons, permittivity and Born charges with their ground state (24 atoms, 120 k-points, further k-points of its own for the field's response): 10 min on 16 vCPUs (Intel Xeon).", "pydefect, finite-size charge corrections, 13 runs: 2 to 4 s each on 4 vCPUs (AMD EPYC), summing to 38 s.", "Its runs, timed or not, include those on the perfect crystal, and any on an element, but not those behind its hull of competing phases."]}}